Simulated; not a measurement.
{"formula": "Ni2GaAl2", "space_group": "P-3m1", "property": "plasma frequency and Fermi velocity", "method": {"name": "r²SCAN", "program": "The DFT code and BoltzTraP2 26.3.1", "known_error": "In our tests on 28 metals, its plasma frequencies missed the measured ones by 13% in the median and were mostly too high, most of all in the magnets Fe and FeSn, at 1.7 and 2.6 times the measured."}, "notes": ["BoltzTraP2 interpolated the bands from 394 irreducible k-points. The sums over the Fermi surface are at 300 K, without spin–orbit coupling. The plasma frequency is Drude's, unscreened. All electrons are taken to have one mean free path λ, which isn't calculated. Correlations that make electrons heavier are left out."], "values": {"plasma_frequency_eV": 5.42, "rms_fermi_velocity_1e5_m_per_s": 7.8, "resistivity_times_mean_free_path_1e-16_ohm_m2": 13.9, "lowest_plasma_frequency_eV": 4.2, "highest_plasma_frequency_eV": 5.94, "resistivity_times_mean_free_path_along_best_axis_1e-16_ohm_m2": 11.6, "resistivity_times_mean_free_path_along_worst_axis_1e-16_ohm_m2": 22.8}, "structure": {"cell": {"a": 3.999, "c": 4.891}, "sites": [["Ni", "2d", "1/3", "2/3", 0.1486], ["Ga", "1a", 0, 0, 0], ["Al", "2d", "1/3", "2/3", 0.6479]], "relaxed_in": "r²SCAN", "starting_structure": "a calculated one from the Open Quantum Materials Database"}, "ground_state": {"method": "r²SCAN", "program": "dft", "energy_above_hull_meV_per_atom": 10, "magnetic_order": "none"}, "notes_on_the_results": {"notes": ["The plasma frequency is 5.94 eV in the ab plane and 4.20 along c, with a root mean square of 5.42. On their own k-mesh, these sums have 0.25 states per eV and atom at the Fermi level.", "The resistivity times λ is 11.6 × 10⁻¹⁶ Ω m² in the ab plane and 22.8 along c, with a harmonic mean of 13.9."]}, "run_times": {"this_property": ["r²SCAN single point with band energies, 2 runs (5 atoms, 800 k-points): 9 s (bands at 131 k-points) and 16 s (bands at 394 k-points) on 4 vCPUs.", "BoltzTraP2, band interpolation and Boltzmann transport, 2 runs (5 atoms, 4 bands): 8 s (131 irreducible k-points) and 8 s (394 irreducible k-points) on 4 vCPUs (AMD EPYC).", "r²SCAN single point with band energies (5 atoms, 800 k-points, bands at 320 k-points): 14 s on 4 vCPUs (AMD EPYC).", "Together these used 3.7 vCPU-minutes."]}}